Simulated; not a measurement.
{"formula": "BiTeO4", "space_group": "C2", "property": "lattice thermal conductivity", "of": {"temperature_K": 300}, "method": {"name": "the phonons' Boltzmann equation with three-phonon, four-phonon and isotope scattering, and wave-like tunnelling between branches, on forces from r²SCAN", "program": "The DFT code, phono3py 4.13 and FourPhonon 1.3, with our own scripts for the force constants", "known_error": "In our test of r²SCAN near 300 K on 44 crystals that are bonded in three dimensions, it lay typically 13% above single crystals' measured values and 50% above polycrystals', and one in ten was off by a factor of 2."}, "notes": ["The crystal is taken as perfectly ordered, and any mixing of its elements on one kind of site, as in a solid solution, would usually lower the conductivity, and greatly if their masses differ widely.", "The conductivity is a mean over directions, for the perfect lattice as it is at 0 K, whether or not that survives to this temperature.", "The force constants were fitted to the forces in 142 randomly displaced supercells, with Born charges found by perturbation theory with r²SCAN.", "The strongest bonds set the cubic forces' share, which says little of a loosely held atom.", "The carriers' medians are weighted by the heat that each mode carries, and that of the free path needn't be the product of the other two. These medians follow whichever modes still carry the heat, so more scattering can raise them.", "Branches are counted from the lowest at each wavevector.", "The phonons' mesh has 270 wavevectors, and a listed mode's share of the heat is that of all its equivalent wavevectors together. The modes nearest Γ also stand for the longer waves that the mesh misses, so their shares, and those of the lowest frequencies, depend on the mesh. The four-phonon rates are sampled at random, so the lifetime and share of a mode that is scattered mostly that way can be far off.", "Tunnelling between branches is in the conductivity, and is left out of the shares of the heat and of the medians.", "An element's sites are numbered in the order in which the structure lists them.", "Wavevectors q are in the reciprocal axes of the conventional cell.", "The vibrations are calculated without spin–orbit coupling, which can shift them with such heavy atoms.", "The remaining notes are on the crystal's structure and ground state.", "With spin–orbit coupling a gap in r²SCAN is usually too narrow, so it needn't be nearer the real one than the gap without."], "values": {"conductivity_W_per_m_K": 1.0, "conductivity_by_axis_W_per_m_K": {"a": 1.4, "b": 0.84, "c": 1.0}, "principal_conductivities_W_per_m_K": [0.84, 0.9, 1.4], "isotopically_pure_conductivity_W_per_m_K": 1.0, "conductivity_in_100_nm_grains_W_per_m_K": 0.98, "conductivity_by_axis_within_one_100_nm_grain_W_per_m_K": {"a": 1.3, "b": 0.78, "c": 0.98}, "frequency_below_which_heat_is_carried_in_100_nm_grains_cm-1": {"50%": 50, "90%": 413}, "percent_of_heat_by_the_lowest_three_branches_in_100_nm_grains": 51, "lattice_thermal_diffusivity_mm2_per_s": 0.45, "isochoric_heat_capacity_MJ_per_m3_K": 2.34, "heat_carriers": {"median_free_path_nm": 4.0, "median_speed_km_per_s": 1.6, "median_lifetime_ps": 3.0, "percent_of_heat_capacity_that_carries_half_the_heat": 1.4}, "frequency_below_which_heat_is_carried_cm-1": {"50%": 45, "90%": 395}, "percent_of_heat_by_frequency_cm-1": {"0 to 100": 72, "100 to 200": 9, "200 to 300": 6, "300 to 400": 4, "400 to 500": 3, "500 to 600": 4, "over 600": 3}, "percent_of_heat_by_branch": {"1": 15, "2": 26, "3": 14, "4": 4, "5": 2, "6": 2, "7 to 72": 36}, "modes_that_carry_the_most_heat": [{"branch": 3, "at": "q = (0, 1/9, 0)", "equivalent_wavevectors": 2, "frequency_cm-1": 25, "speed_km_per_s": 3.6, "lifetime_ps": 13, "percent_of_heat": 4.1}, {"branch": 2, "at": "q = (1/3, 1/9, −1/5)", "equivalent_wavevectors": 4, "frequency_cm-1": 27, "speed_km_per_s": 2.3, "lifetime_ps": 13, "percent_of_heat": 3.4}, {"branch": 1, "at": "q = (0, 0, 1/5)", "equivalent_wavevectors": 2, "frequency_cm-1": 17, "speed_km_per_s": 2.4, "lifetime_ps": 18, "percent_of_heat": 2.7}, {"branch": 2, "at": "q = (0, 0, 1/5)", "equivalent_wavevectors": 2, "frequency_cm-1": 18, "speed_km_per_s": 2.3, "lifetime_ps": 18, "percent_of_heat": 2.5}, {"branch": 2, "at": "q = (1/3, 0, 0)", "equivalent_wavevectors": 2, "frequency_cm-1": 23, "speed_km_per_s": 2.3, "lifetime_ps": 12, "percent_of_heat": 2.0}, {"branch": 1, "at": "q = (1/3, 1/9, −1/5)", "equivalent_wavevectors": 4, "frequency_cm-1": 25, "speed_km_per_s": 2.1, "lifetime_ps": 8.5, "percent_of_heat": 2.0}, {"branch": 1, "at": "q = (1/3, 0, −1/5)", "equivalent_wavevectors": 2, "frequency_cm-1": 19, "speed_km_per_s": 2.2, "lifetime_ps": 12, "percent_of_heat": 1.9}, {"branch": 2, "at": "q = (1/3, 1/9, 0)", "equivalent_wavevectors": 4, "frequency_cm-1": 27, "speed_km_per_s": 2.1, "lifetime_ps": 7.9, "percent_of_heat": 1.8}], "heat_capacity_weighted_anharmonic_linewidth_percent_of_frequency": 3.5, "cubic_forces_at_classical_thermal_displacements_percent_of_harmonic": 13, "four_phonon_percent_of_heat_carrying_phonons_scattering": 16, "tunnelling_percent_of_conductivity": 43}, "structure": {"cell": {"a": 12.788, "b": 5.608, "c": 10.306, "beta": 114.56}, "sites": [["Bi", "2a", 0, 0, 0], ["Bi", "2b", 0, 0.0673, 0.5], ["Bi", "4c", 0.2251, 0.5085, 0.0986], ["Te", "4c", -0.0006, 0.552, 0.2493], ["Te", "4c", 0.2328, 0.6301, 0.6354], ["O", "4c", 0.0685, 0.767, 0.4058], ["O", "4c", 0.0784, 0.331, 0.9065], ["O", "4c", 0.1003, 0.6675, 0.1662], ["O", "4c", 0.0989, 0.3019, 0.3584], ["O", "4c", 0.1033, 0.7924, 0.874], ["O", "4c", 0.111, 0.4527, 0.6699], ["O", "4c", 0.1833, 0.9416, 0.6541], ["O", "4c", 0.1849, 0.148, 0.1585]], "relaxed_in": "r²SCAN", "starting_structure": "a calculated one from the Alexandria database"}, "ground_state": {"method": "r²SCAN", "program": "dft", "energy_above_hull_meV_per_atom": 0, "magnetic_order": "none"}, "notes_on_the_results": {"notes": ["The direction of the lowest principal value lies along b.", "The conductivity would be 13% higher without four-phonon scattering, and unchanged in the relaxation-time approximation.", "Our own correction for the longest sound waves, which phono3py's mesh samples poorly, gives 8% of the conductivity.", "The grains' walls are taken to scatter every phonon. The conductivity in grains includes 0.45 W/(m K) of tunnelling, which was calculated again with the walls' scattering added to the modes' widths. The values by axis within one grain include tunnelling.", "Tunnelling isn't calculated again for the mean values without four-phonon scattering and with one isotope of each element, but is held at 0.45 W/(m K).", "By the fitted force constants, the lowest optical mode at Γ is 55 cm⁻¹, with 58% of its kinetic energy on Bi (36% on Bi3 and 22% on Bi2) and 32% on Te (21% on Te2 and 11% on Te1); and the lowest mode of the waves that double the cell, at q = (0, 0, 1/2), is 34 cm⁻¹, moving the atoms mostly along a, with 64% of its kinetic energy on Bi (31% on Bi3 and 27% on Bi1) and 26% on Te (14% on Te2 and 12% on Te1). Under 40 cm⁻¹ the fit can be off by tens of cm⁻¹, and can hide a weak instability. A mode can be low because its atoms are heavy, so these shares needn't show which atom is held most loosely.", "A separate calculation of its harmonic spectrum, by frozen waves, found no imaginary mode at its own wavevectors.", "The remaining notes are on the crystal's structure and ground state.", "Without spin–orbit coupling, a wide gap in r²SCAN of an oxide of Bi is typically within about 10% of the measured edge of absorption."]}, "run_times": {"this_property": ["Drawing of randomly displaced supercells: 4 s on 4 vCPUs (AMD EPYC).", "r²SCAN single point, 142 runs: from 8 s (96 atoms, 2 k-points) to 43 s (120 atoms, 6 k-points) on 16 vCPUs, summing to 40 min.", "r²SCAN single point, 4 runs: from 17 s (72 atoms, 2 k-points) to 25 s (120 atoms, 1 k-point) on 4 vCPUs (AMD EPYC), summing to 81 s.", "r²SCAN DFPT permittivity and Born charges with their ground state (24 atoms, 30 k-points, further k-points of its own for the field's response): 38 s on 16 vCPUs (AMD EPYC).", "phono3py and FourPhonon, phonon Boltzmann transport with three-phonon scattering and randomly sampled four-phonon processes, after a fit of force constants to given forces (24 atoms, 270 three-phonon q-points): 18 min on 16 vCPUs (AMD EPYC).", "Together these used 16 vCPU-hours."]}}